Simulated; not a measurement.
{"formula": "Rb6ICl5", "space_group": "C2/m", "property": "electric field gradients and quadrupole couplings", "method": {"name": "r²SCAN+rVV10", "program": "dft", "known_error": "In our tests on 74 crystals, 83 quadrupole couplings of various elements lay typically 10% from the measured ones, and within 25% four times in five, though small ones can be far off."}, "notes": ["The gradients are for atoms at rest. Vzz is the tensor's principal value of largest size. A coupling is the size of eQVzz/h, for the isotope's tabulated quadrupole moment Q (Stone, IAEA, INDC(NDS)-0833, 2021). A site's number counts its element's sites in the structure's order.", "Spin–orbit coupling is left out, which can move the gradients at and beside I. In our tests it moved some heavy elements' by next to nothing, and Bi's in Bi₂Se₃ by over half.", "The remaining notes are on the crystal's structure and ground state.", "The gap of a halide in r²SCAN+rVV10 is typically 25 to 35% too narrow, by our tests.", "With spin–orbit coupling a gap in r²SCAN+rVV10 is usually too narrow, so it needn't be nearer the real one than the gap without."], "values": {"sites": {"Rb1": {"Vzz_1e21_V_per_m2": -1.33, "asymmetry": 0.65, "isotope": "87Rb", "quadrupole_coupling_size_MHz": 4.3, "highest_NQR_line_MHz": 2.29}, "Rb2": {"Vzz_1e21_V_per_m2": -1.39, "asymmetry": 0.32, "isotope": "87Rb", "quadrupole_coupling_size_MHz": 4.5, "highest_NQR_line_MHz": 2.29}, "I": {"Vzz_1e21_V_per_m2": -0.75, "asymmetry": 0.11, "isotope": "127I", "quadrupole_coupling_size_MHz": 12.4, "highest_NQR_line_MHz": 3.72}, "Cl1": {"Vzz_1e21_V_per_m2": 1.07, "asymmetry": 0.57, "Vzz_axis": "along b", "isotope": "35Cl", "quadrupole_coupling_size_MHz": 2.12, "highest_NQR_line_MHz": 1.12}, "Cl2": {"Vzz_1e21_V_per_m2": 0.55, "asymmetry": 0.11, "Vzz_axis": "at 55° to its shortest bond (to Rb)", "isotope": "35Cl", "quadrupole_coupling_size_MHz": 1.08, "highest_NQR_line_MHz": 0.543}, "Cl3": {"Vzz_1e21_V_per_m2": 0.65, "asymmetry": 0.14, "Vzz_axis": "at 72° to its shortest bond (to Rb)", "isotope": "35Cl", "quadrupole_coupling_size_MHz": 1.29, "highest_NQR_line_MHz": 0.646}}}, "structure": {"cell": {"a": 8.19, "b": 14.171, "c": 8.18, "beta": 109.61}, "sites": [["Rb", "4i", 0.2654, 0, 0.7405], ["Rb", "8j", 0.2367, 0.3236, 0.7408], ["I", "2a", 0, 0, 0], ["Cl", "2d", 0, 0.5, 0.5], ["Cl", "4g", 0, 0.3325, 0], ["Cl", "4h", 0, 0.1612, 0.5]], "relaxed_in": "r²SCAN+rVV10", "starting_structure": "a calculated one from the Alexandria database"}, "ground_state": {"method": "r²SCAN+rVV10", "program": "dft", "energy_above_hull_meV_per_atom": 19, "magnetic_order": "none"}, "notes_on_the_results": {"notes": ["By Löwdin's projections, Cl1's p orbital along the axis of Vzz holds 1.93 electrons, and the two across it 1.94 each on average; Cl2's p orbital along the axis of Vzz holds 1.93 electrons, and the two across it 1.94 each on average; Cl3's p orbital along the axis of Vzz holds 1.94 electrons, and the two across it 1.94 each on average. These counts move charge from anions to cations, so they compare only between sites with like neighbours, and to about 0.03 electron. In our tests an imbalance of under 0.2 electron followed the gradient poorly."]}, "run_times": {"this_property": ["r²SCAN+rVV10 single point with electric field gradients (12 atoms, 100 k-points): 15 s on 16 vCPUs (Intel Xeon).", "r²SCAN+rVV10 single point (12 atoms, 100 k-points): 15 s on 16 vCPUs (Intel Xeon).", "Together these used 8.0 vCPU-minutes."]}}